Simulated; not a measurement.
{"material": "amorphous Al₃₅Ti₃₅Ta₃₀ oxide", "family": "amorphous high-κ oxides", "design": {"base": "Ti", "second": "Al", "second_percent": 35, "third": "Ta", "third_percent": 30, "fourth": null, "fourth_percent": 0, "nitrogen": 0}, "nominal_atomic_percent": {"Al": 11.76, "O": 66.39, "Ta": 10.08, "Ti": 11.76}, "method": "One cell of this glass, which learned potentials quenched from the melt and DFT then relaxed. One cell's values scatter about the glass's. Springs kept the hot anions from pairing. So fast a quench leaves more disorder than a real glass has, and the composition may really crystallise or unmix. VASP then calculated the cells in r²SCAN+rVV10 at one k-point, without spin. A cell counts as relaxed if no force is over 0.15 eV/Å. A learned potential proposes how the ions follow a strain or a field, and directions in which it slides are pinned. That can leave one cell's modulus a fifth too high. The moduli are Voigt's averages, an upper bound. Neighbours are counted within 1.32 times the cation's usual distance to its three nearest anions, and their means are over the cations. The mean bond length averages each kind of bond's median. The formation energy is from the elements' crystals and molecules, whose runs had their own cutoff and k-meshes, with no correction. The electrons' responses are plain r²SCAN's. The spectrum is of independent electrons on a finer mesh, with the empty bands raised by HSE06's shift. Tauc's line is fitted where α is 30,000 to 200,000 per cm, and no gap is given where it ends well below the cells' lowest transitions. The index is at 633 nm, from ε∞ in a finite field, with that spectrum's dispersion.", "check_against_measurements": {"summary": "Against measurements on dense films and bulk glasses of oxides and oxynitrides, this method's mean error, and its root-mean-square error in a change, were: density 1% low and 5% (45 cases); Young's modulus 18% low and 21% (29 cases); index 1% high and 3% (34 cases); dielectric constant κ 3% low and 37% (76 cases); Tauc gap 13% low and 23% (31 cases, and 1 with no value). Over amorphous materials of all sorts, they were 1% high and 2% for 50 bond lengths, and 1% high and 13% for 53 coordination numbers. No formation energy or thermal conductivity was compared.", "properties": {"density": {"bar": "met", "least_change_taken_as_resolved": "12%"}, "Young's modulus": {"bar": "missed, with an error in a change of 21% (23% among films), against a bar of 11% and 64% for predicting no change", "least_change_taken_as_resolved": "26%"}, "refractive index": {"bar": "missed, with an error in a change of 4.1% among films, against a bar of 3.5% and 19% for predicting no change", "least_change_taken_as_resolved": "7%"}, "dielectric constant κ": {"bar": "missed, with an error in a change of 37% (45% among films), against a bar of 15% and 90% for predicting no change", "least_change_taken_as_resolved": "57%"}, "Tauc gap": {"bar": "missed, with an error in a change of 23%, against a bar of 9% and 39% for predicting no change", "least_change_taken_as_resolved": "26%"}, "mean bond length": {"bar": "missed, with an error in a change of 2.7% among films, against a bar of 2% and 22% for predicting no change", "least_change_taken_as_resolved": "4%"}, "mean coordination number": {"bar": "missed, with an error in a change of 13% (15% among films), against a bar of 10% and 69% for predicting no change", "least_change_taken_as_resolved": "17%"}}}, "atoms_in_the_cell": {"Al": 12, "O": 67, "Ta": 10, "Ti": 12}, "density_g_per_cm3": 5.607, "youngs_modulus_gpa": 156.12, "mean_coordination": 5.559, "mean_bond_length_angstrom": 1.928, "formation_energy_ev_per_atom": -3.187, "static_dielectric_constant": 21.454, "refractive_index": 2.173, "tauc_gap_ev": 4.091, "bulk_modulus_gpa": 137.972, "shear_modulus_gpa": 59.524, "electronic_dielectric_constant": 4.516, "hse06_gap_between_levels_at_gamma_ev": 3.907, "failures": [], "structure_from_the_learned_potential": {"cubic_cell_side_angstrom": 10.462, "positions_angstrom": {"Al": [[7.229, 2.326, 10.142], [4.571, 0.66, 6.767], [1.634, 9.592, 0.663], [5.838, 3.312, 7.606], [9.016, 3.225, 7.866], [4.622, 5.726, 3.838], [3.606, 5.451, 8.797], [4.485, 3.106, 4.806], [5.969, 8.746, 8.169], [4.051, 7.379, 0.151], [1.086, 6.971, 0.227], [4.965, 6.038, 6.515]], "O": [[2.921, 6.074, 3.315], [0.877, 7.544, 7.189], [3.479, 1.036, 8.166], [1.984, 1.764, 10.001], [8.9, 6.915, 6.072], [8.005, 7.185, 3.458], [5.426, 8.103, 1.135], [2.582, 2.965, 4.501], [6.844, 5.458, 5.197], [0.262, 7.595, 4.228], [2.402, 4.194, 8.934], [4.395, 4.801, 5.337], [8.329, 1.59, 7.938], [8.905, 9.685, 3.352], [6.618, 9.123, 4.679], [0.702, 2.098, 2.952], [2.432, 6.899, 9.428], [0.043, 2.582, 8.849], [5.903, 0.388, 2.671], [4.872, 2.403, 6.433], [4.314, 0.352, 5.021], [6.926, 5.861, 0.224], [5.422, 0.202, 0.021], [8.653, 1.608, 2.84], [8.523, 4.595, 3.423], [2.416, 8.455, 4.906], [2.612, 7.997, 1.058], [6.105, 10.361, 7.363], [3.466, 6.59, 7.307], [10.11, 10.4, 8.642], [6.697, 3.3, 1.085], [0.493, 4.693, 3.479], [4.327, 5.627, 0.037], [1.992, 3.946, 1.323], [5.114, 4.876, 7.924], [9.993, 4.584, 7.223], [0.593, 0.25, 4.686], [1.233, 1.873, 6.749], [7.67, 0.997, 5.5], [2.119, 9.626, 9.346], [7.949, 8.687, 0.954], [0.815, 6.729, 2.01], [6.296, 7.373, 7.058], [5.046, 7.158, 4.912], [0.051, 0.276, 0.853], [4.294, 3.979, 2.955], [6.3, 2.904, 4.299], [9.274, 9.461, 6.249], [4.214, 2.976, 0.497], [8.161, 3.706, 9.394], [1.658, 9.832, 6.971], [5.795, 2.289, 9.052], [1.252, 9.454, 2.503], [9.64, 2.876, 5.016], [7.465, 3.61, 6.854], [7.733, 9.165, 8.711], [8.118, 0.858, 0.053], [4.094, 9.112, 6.855], [0.138, 8.446, 0.019], [4.541, 8.274, 9.138], [0.285, 5.484, 9.962], [3.887, 8.86, 3.035], [3.21, 0.203, 1.042], [8.963, 6.25, 1.44], [5.78, 5.903, 2.507], [8.709, 6.429, 8.875], [9.801, 3.658, 0.973]], "Ta": [[7.395, 0.281, 3.84], [0.48, 8.904, 5.694], [7.223, 7.289, 5.282], [1.092, 3.643, 10.099], [4.044, 1.418, 10.01], [7.133, 7.088, 1.641], [10.346, 0.351, 2.749], [8.968, 9.712, 10.149], [1.26, 0.872, 8.374], [2.714, 8.317, 7.941]], "Ti": [[0.854, 2.165, 5.035], [2.309, 4.24, 3.045], [4.232, 9.038, 4.833], [2.111, 7.827, 3.074], [8.699, 5.25, 10.276], [5.286, 4.342, 1.248], [7.678, 3.721, 4.99], [9.87, 6.245, 3.13], [4.828, 9.866, 1.605], [7.998, 0.102, 7.19], [9.87, 6.291, 7.515], [9.61, 3.295, 2.728]]}}, "structure_relaxed_by_dft": {"cubic_cell_side_angstrom": 10.383, "positions_angstrom": {"Al": [[7.25, 2.3, 10.007], [4.546, 0.673, 6.724], [1.611, 9.534, 0.678], [5.857, 3.294, 7.572], [8.975, 3.148, 7.848], [4.67, 5.708, 3.82], [3.615, 5.385, 8.681], [4.452, 3.046, 4.775], [5.897, 8.717, 8.124], [3.995, 7.292, 0.145], [1.072, 6.904, 0.237], [5.106, 5.991, 6.422]], "O": [[2.977, 6.046, 3.266], [0.9, 7.429, 7.056], [3.416, 1.025, 8.076], [1.969, 1.716, 9.937], [9.001, 6.327, 5.607], [7.879, 7.216, 3.426], [5.33, 8.009, 1.158], [2.519, 2.982, 4.533], [6.745, 5.514, 5.271], [0.261, 7.618, 4.143], [2.42, 4.121, 8.869], [4.402, 4.758, 5.288], [8.063, 1.615, 8.125], [8.625, 9.792, 3.294], [6.483, 9.223, 4.687], [0.669, 2.048, 2.987], [2.414, 6.823, 9.326], [0.005, 2.43, 8.847], [5.793, 0.452, 2.631], [4.88, 2.411, 6.412], [4.295, 0.454, 4.96], [6.915, 6.034, 0.004], [5.367, 0.109, 10.343], [8.53, 1.73, 2.834], [8.418, 4.621, 3.372], [2.372, 8.398, 4.9], [2.56, 7.924, 1.044], [6.085, 10.335, 7.35], [3.526, 6.538, 7.197], [9.879, 10.243, 8.363], [6.665, 3.315, 1.019], [0.492, 4.679, 3.489], [4.306, 5.546, 0.031], [1.997, 3.95, 1.339], [5.168, 4.865, 7.871], [10.108, 4.395, 7.258], [0.371, 0.23, 4.732], [1.195, 1.837, 6.713], [7.922, 0.871, 5.624], [2.042, 9.536, 9.262], [7.878, 8.651, 1.0], [0.776, 6.679, 2.023], [6.337, 7.383, 7.0], [5.102, 7.172, 4.832], [0.052, 0.284, 0.806], [4.297, 3.847, 3.002], [6.423, 2.678, 4.316], [8.889, 8.791, 6.068], [4.131, 2.862, 0.595], [8.141, 3.763, 9.333], [1.628, 9.738, 6.9], [5.708, 2.309, 9.034], [1.213, 9.423, 2.508], [9.55, 2.972, 5.021], [7.486, 3.589, 6.825], [7.606, 9.075, 8.738], [8.062, 0.849, 0.179], [4.104, 9.086, 6.796], [0.101, 8.371, 0.02], [4.478, 8.205, 9.066], [0.3, 5.42, 9.939], [3.814, 8.826, 3.029], [3.169, 0.186, 1.033], [8.861, 6.164, 1.435], [5.774, 5.771, 2.442], [8.756, 6.442, 8.581], [9.79, 3.545, 0.966]], "Ta": [[7.212, 0.63, 3.901], [0.431, 8.837, 5.636], [7.336, 7.479, 5.284], [1.091, 3.582, 10.048], [4.016, 1.375, 9.911], [7.043, 7.036, 1.587], [10.169, 0.34, 2.725], [8.888, 9.622, 10.116], [1.202, 0.825, 8.32], [2.702, 8.213, 7.834]], "Ti": [[0.807, 2.204, 5.015], [2.312, 4.255, 3.062], [4.28, 9.024, 4.782], [2.056, 7.782, 3.073], [8.644, 5.367, 10.056], [5.19, 4.22, 1.254], [7.658, 3.891, 4.987], [9.723, 6.203, 3.172], [4.775, 9.794, 1.591], [7.993, 0.086, 7.282], [9.862, 6.114, 7.204], [9.553, 3.312, 2.701]]}}, "run_times": ["melt and quench on the learned potential PET-MAD-S 1.6 (with VASP's single points, to correct its pressure), 6 runs (99 to 101 atoms): 7,294 to 8,569 s each on 4 vCPUs (AMD EPYC).", "r²SCAN+rVV10 relaxation in VASP, 6 runs (99 to 101 atoms): 817 to 2,281 s each on 16 vCPUs (AMD EPYC, Intel Xeon).", "r²SCAN response to a field in VASP, 4 runs (101 atoms): 1,600 to 1,848 s each on 16 vCPUs (AMD EPYC).", "r²SCAN+rVV10 force constants in VASP, 4 runs (101 atoms): 624 to 865 s each on 16 vCPUs (AMD EPYC, Intel Xeon).", "r²SCAN+rVV10 elastic constants in VASP, 6 runs (99 to 101 atoms): 756 to 1,245 s each on 16 vCPUs (AMD EPYC, Intel Xeon).", "HSE06 levels in VASP, 4 runs (101 atoms): 162 to 254 s each on 16 vCPUs (AMD EPYC).", "r²SCAN optical spectrum in VASP, 4 runs (101 atoms): 513 to 1,344 s each on 16 vCPUs (AMD EPYC, Intel Xeon)."]}